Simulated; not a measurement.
{"step": "CHCHCCCHCH* → CHCHCCCH* + CH*", "face": "IrSi(011)", "about": "Part of a network of reactions for the thermal atomic layer deposition of IrSi on itself. The slab was cut from the crystal at rev-vdW-DF2's lattice (a = 5.556, b = 3.295, c = 6.265 Å), and is 7.4 Å thick, with its lowest 50% of atoms held and Si outermost. In rev-vdW-DF2 it had the lowest surface energy, by only 1 to 3%, of 38 endings of 9 low-index faces that aren't polar, each in its smallest cell, at chemical potentials midway between those of the film's equilibria with its two neighbouring solids. In rev-vdW-DF2's tests of this slab with Cl, CO and an adatom, a finer k-mesh than the energies' moved an energy of adsorption by up to 0.03 eV (1.6%), and more held layers by 0.07 eV (4.1%), where the percentages are of those energies' mean size.", "method": "Plane-wave PAW DFT in our DFT code. rev-vdW-DF2 made the structures and vibrations, from starts that learned potentials proposed, and r²SCAN+rVV10, optB88-vdW and RPBE are single points on those structures. optB88-vdW is close kin to rev-vdW-DF2, so their agreement shows little, and RPBE has no dispersion, so it binds large fragments too weakly. A star marks what is adsorbed. Each fragment is alone in its cell on a clean face, where a film that grows is crowded and rough. Energies are electronic, with no zero-point energy unless they say so. The slab is Ir48Si48, with its lowest 48 atoms held, in a cell of 1.57 nm² by 25 Å, with a dipole correction. Its k-mesh is 2×2 shifted for structures and 2×2 shifted for energies, which are extrapolated from a Gaussian smearing of 0.2 eV. Each energy had a search for lower electronic states. rev-vdW-DF2's also tested for a magnet, and the other methods have spin only where it found one. Wavenumbers are with the slab held still, so by the reduced mass the stretch of a bond to one of its atoms is too low, by up to about half where that atom is much the lighter. Reactants and products are each at their lowest found, and apart, from runs that aren't among those timed here. Atoms count as bonded within 1.22 times the sum of their covalent radii plus 0.1 Å, and hollows of different stacking aren't told apart.", "search": "The learned potential PET-MAD began 18 scans and 40 guesses with the bonds half made, and refined the lowest, which it also tried at 24 other places. Another learned potential climbed from 32 copies of the lowest tops. DFT tried 1 of the lowest paths, and a lower one may exist. Moves between sites and conformers are taken to be faster than the step. One calculator jumped between all these structures, which is the likely cause of any warning on its trajectory's energy.", "known_errors": ["Against 15 barriers of small molecules on Ru, Rh, Ir and NiAl, derived from measurements (three are those of functionals that match molecular beams, one of them RPBE), the mean absolute error was 0.41 eV (46% of the mean size) in rev-vdW-DF2, 0.50 (55%) in r²SCAN+rVV10, 0.35 (39%) in optB88-vdW and 0.16 (18%) in RPBE. On average rev-vdW-DF2 put the 7 from the gas 0.56 eV (77%) too low, the 5 splittings on the surface 0.29 eV (31%) too low and the 3 recombinations 0.28 eV (22%) too high. In rev-vdW-DF2, 29 differences between them of over 0.2 eV (0.87 on average) were 58% off, and 86% had the right sign. So rev-vdW-DF2 missed our pass mark (0.2 eV and 25%, with differences under 50% off and 85% right in sign). RPBE met it. Trends between faces are barely tested. No measured case had a halogen, a precursor or a large ligand, or was on Mo or a silicide.", "A random 162 steps were searched again on PET-MAD alone, about three times as hard and from another seed. In rev-vdW-DF2 its top was over 0.1 eV lower (about 14% of a typical barrier) in 24, and that much higher in 11. Only 10 of the lower ones were converged saddles that lead to the products, and those were at most 0.5 eV lower.", "As a test of the program alone, VASP made r²SCAN+rVV10 single points on the same structures for 1099 steps of smaller fragments without spin. Its barriers differed from our DFT code's by a mean 0.004 eV (0.6% of their mean size), and by at most 0.03."], "outcome": "The top is a saddle that was converged on DFT's forces, with a negative curvature along its mode. DFT relaxations from its two sides gave the structures before and after it. Those could stop at 0.05 eV/Å, so either may be a shelf and no true minimum.", "top_above_the_reactants_eV": {"rev-vdW-DF2": 1.92, "r²SCAN+rVV10": 1.91, "optB88-vdW": 2.03, "RPBE": 2.03, "range": "0.12 eV, 6% of their mean size (0.12 eV without RPBE)"}, "reaction_energy_eV": {"rev-vdW-DF2": 1.21, "r²SCAN+rVV10": 1.23, "optB88-vdW": 1.28, "RPBE": 1.31, "range": "0.10 eV, 8% of their mean size (0.07 eV without RPBE)", "signs": "agree"}, "rates": {"about": "By transition-state theory, at kT/h over the highest in free energy of the top and the two sides, with no tunnelling, diffusion or count of equivalent paths. Where two fragments meet, a constant is per site, and is to be multiplied by both coverages. The adsorbate's atoms vibrate harmonically on a rigid slab, with imaginary modes and those under 50 cm⁻¹ raised to that, which understates the entropy of what is loosely bound.", "°C": [200, 300, 400], "forward": {"rev-vdW-DF2_zero_point_change_to_the_top_eV": -0.09, "rev-vdW-DF2_prefactor_over_the_top_at_300_°C_per_s": "7.4e+12", "log10_rate_constant_per_s": {"rev-vdW-DF2": [-6.6, -3.2, -0.7], "r²SCAN+rVV10": [-6.6, -3.1, -0.7], "optB88-vdW": [-7.8, -4.1, -1.6], "RPBE": [-7.8, -4.1, -1.6], "range": [1.2, 1.0, 0.9], "range_without_RPBE": [1.2, 1.0, 0.9]}}, "backward": {"rev-vdW-DF2_zero_point_change_to_the_top_eV": -0.02, "rev-vdW-DF2_prefactor_over_the_top_at_300_°C_per_s": "5.0e+12", "log10_rate_constant_per_s": {"rev-vdW-DF2": [5.4, 6.7, 7.6], "r²SCAN+rVV10": [5.6, 6.9, 7.8], "optB88-vdW": [4.9, 6.3, 7.3], "RPBE": [5.3, 6.6, 7.5], "range": [0.7, 0.6, 0.5], "range_without_RPBE": [0.7, 0.6, 0.5]}}}, "in_rev-vdW-DF2": {"apart": {"CHCHCCCHCH*": "C to 1 Si (×2); C to 1 Ir and 1 Si; C to 1 Ir", "CH*": "C to 2 Ir and 1 Si", "CHCHCCCH*": "C to 1 Si (×2); C to 1 Ir and 1 Si; C to 2 Ir"}, "along_the_path": {"before": {"eV_against_the_top_on_the_structures_mesh": -1.94, "parting_C7–C9_Å": 1.35, "bonded": "C to 1 Si (×2); C to 1 Ir; C to 1 Ir and 1 Si"}, "top": {"eV_against_the_top_on_the_structures_mesh": 0.0, "parting_C7–C9_Å": 2.57, "bonded": "C to 1 Si (×2); C to 1 Ir; C to 1 Ir and 1 Si (×2)"}, "after": {"eV_against_the_top_on_the_structures_mesh": -0.13, "parting_C7–C9_Å": 3.38, "bonded": "C to 1 Si (×2); C to 1 Ir; C to 1 Ir and 1 Si (×2)"}}, "at_the_top": {"bonds_to_the_slab_Å": {"C1–Si(s)": [1.85], "C5–Ir(s)": [2.04], "C6–Ir(s)": [2.1], "C6–Si(s)": [2.38], "C7–Si(s)": [1.86], "C9–Si(s)": [1.84], "C9–Ir(s)": [1.98]}, "own_bonds_Å": {"C1–C3": 1.37, "C3–C5": 1.43, "C5–C6": 1.4, "C6–C7": 1.39}, "bader_charge_e": -2.38, "bader_charges_e": {"C1": -0.71, "C3": -0.0, "C5": -0.14, "C6": -0.2, "C7": -0.7, "C9": -0.86}, "work_function_eV": {"clean": 4.95, "with_it": 4.58}, "d_band_centre_of_the_bonded_atoms_when_clean_eV": -2.12, "largest_move_of_a_slab_atom_Å": 0.33, "wavenumbers_cm-1": "248i 110 207 238 296 366 434 466 482 532 577 589 652 654 712 723 767 834 915 948 1082 1102 1174 1303 1428 1445 3011 3025 3074 3088", "structure_Å": "C1 0.00 0.00 1.93; H2 0.08 0.80 2.67; C3 0.44 -1.26 2.20; H4 0.93 -1.52 3.15; C5 0.43 -2.25 1.17; C6 1.35 -3.29 1.02; C7 1.67 -4.44 1.72; H8 1.27 -4.64 2.73; C9 4.14 -4.27 1.05; H10 4.42 -4.75 1.99; Si(s) -0.49 0.29 0.17; Ir(s) -0.61 -2.14 -0.58; Ir(s) 1.98 -3.12 -0.98; Si(s) 1.75 -5.49 0.19; Ir(s) 3.98 -5.16 -0.72; Si(s) 4.20 -2.70 0.09"}}, "run_times": ["a search for a fragment's poses with the learned potential PET-MAD (106 atoms): 618 s on 16 vCPUs (AMD EPYC).", "a search for a step's saddles with the learned potential PET-MAD (106 atoms): 917 s on 16 vCPUs (AMD EPYC).", "rev-vdW-DF2 search for a saddle and its ends in our DFT code, with the learned potential PET-MAD choosing the steps (106 atoms): 1,168 s on 16 vCPUs (Intel Xeon).", "rev-vdW-DF2 relaxation of a slab in our DFT code (96 atoms): 55 s on 16 vCPUs (AMD EPYC).", "rev-vdW-DF2 single point on a slab in our DFT code, with a search for lower electronic states, 3 runs (96 to 106 atoms): 29 to 319 s each on 16 vCPUs (AMD EPYC).", "r²SCAN+rVV10 single point on a slab in our DFT code, with a search for lower electronic states, 2 runs (96 to 106 atoms): 116 to 179 s each on 16 vCPUs (AMD EPYC).", "optB88-vdW single point on a slab in our DFT code, with a search for lower electronic states, 2 runs (96 to 106 atoms): 31 to 62 s each on 16 vCPUs (AMD EPYC, Intel Xeon).", "RPBE single point on a slab in our DFT code, with a search for lower electronic states, 2 runs (96 to 106 atoms): 21 to 26 s each on 16 vCPUs (AMD EPYC).", "searches for saddles and their ends with a learned potential, and not DFT (106 atoms): 20 s on one shared H100.", "rev-vdW-DF2 force constants of an adsorbate by finite differences in our DFT code, 2 runs (106 atoms): 570 to 611 s each on 16 vCPUs (AMD EPYC)."]}